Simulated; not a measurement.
{"formula": "Cs2Y2SeS3", "space_group": "P3m1", "property": "relaxed structure and formation energy", "method": {"name": "r²SCAN+rVV10", "program": "dft"}, "notes": ["A learned potential took the relaxation's first steps, and DFT finished it. No distortion of lower symmetry was looked for, except any that an order of spins or orbitals brings, so the crystal may be unstable against one.", "The hull is built from a list of measured and predicted phases of these elements, in the same method. Most of those were relaxed by a learned potential and then loosely by DFT, which in a few left the potential's cell as it was.", "In our tests the cohesive energies of 22 transition metals missed by 0.4 eV per atom on average, and a compound carries its elements' errors in proportion.", "A label such as Cs1 counts that element's sites, in the structure's order.", "Our list of phases has no other structure of this formula, so none was compared.", "The gap in r²SCAN+rVV10 is typically 20 to 30% too narrow, by our tests."], "structure": {"cell": {"a": 4.097, "c": 16.164}, "sites": [["Cs", "1a", 0, 0, 0], ["Cs", "1b", "1/3", "2/3", 0.4927], ["Y", "1c", "2/3", "1/3", 0.2462], ["Y", "1c", "2/3", "1/3", 0.7538], ["Se", "1a", 0, 0, 0.6541], ["S", "1a", 0, 0, 0.336], ["S", "1b", "1/3", "2/3", 0.156], ["S", "1b", "1/3", "2/3", 0.8432]], "relaxed_in": "r²SCAN+rVV10", "before_relaxation": {"source": "a calculated one from the Open Quantum Materials Database", "space_group": "P3m1", "cell": {"a": 4.14, "c": 16.232}, "sites": [["Cs", "1a", 0, 0, 0], ["Cs", "1b", "1/3", "2/3", 0.492], ["Y", "1c", "2/3", "1/3", 0.2467], ["Y", "1c", "2/3", "1/3", 0.7528], ["Se", "1a", 0, 0, 0.6532], ["S", "1a", 0, 0, 0.3361], ["S", "1b", "1/3", "2/3", 0.1571], ["S", "1b", "1/3", "2/3", 0.8418]]}}, "values": {"formation_energy_eV_per_atom": -2.144, "energy_above_hull_meV_per_atom": 3, "cohesive_energy_eV_per_atom": 4.92, "band_gap_eV": 2.2, "gap_is_direct": false, "least_direct_gap_eV": 2.91, "density_g_per_cm3": 4.37, "volume_Å3_per_atom": 29.37, "magnetic_order": "none", "dimensions_of_bonding": 3, "is_polar": true, "nearest_neighbours_Å": {"Y–S": 2.77, "Y–Se": 2.86, "Cs–S": 3.46}, "neighbours": {"Cs1": "6 S (3 at 3.46 and 3 at 3.47 Å) [distorted CsS₆ trigonal prism]", "Cs2": "3 S at 3.47 Å and 3 Se at 3.52 Å [distorted CsS₃Se₃ trigonal prism]", "Y1": "6 S at 2.78 Å [YS₆ octahedron, angles 85 to 95°]", "Y2": "3 S at 2.77 Å and 3 Se at 2.86 Å [YS₃Se₃ octahedron, angles 87 to 95°]", "Se": "3 Y at 2.86 Å and 3 Cs at 3.52 Å", "S1, S2 and S3": "3 Y at 2.77 to 2.78 Å and 3 Cs at 3.46 to 3.47 Å"}, "lowest_mixture_of_other_formulas": [{"formula": "CsYS2", "space_group": "P6_3/mmc", "share_of_atoms": 0.75, "formation_energy_eV_per_atom": -2.181, "structure_is_by_analogy": true}, {"formula": "CsYSe2", "space_group": "R-3m", "share_of_atoms": 0.25, "formation_energy_eV_per_atom": -2.045, "structure_is_by_analogy": true}], "energy_above_that_mixture_meV_per_atom": 3}, "notes_on_the_results": {"notes": ["Through its 6 S, Y1 shares edges with 6 Y. Through its 3 Se and 3 S, Y2 shares edges with 6 Y. That count leaves out Cs.", "The formation energy is relative to bcc Cs, hcp Y (ferromagnetic in r²SCAN+rVV10, unlike the real metal; the moments lower that metal by about 40 meV per Y atom), trigonal Se and orthorhombic S₈.", "No moments survive from a start with parallel spins.", "The band gap is indirect, from Γ to M. The least direct gap lies at M."], "on_the_method": {"known_error": "On compounds with a large volume per atom in our tests, it missed measured formation enthalpies by 0.06 eV per atom and volumes by 1.7% on average. Its competing phases and elements may have used any of our builds. Put on one zero, their energies agreed within 0.13 meV per atom in nine of ten, but about one magnetic run in fifty ended in another state."}}, "run_times": {"relaxation_and_ground_state": ["The learned potential PET-MAD, first guess at the structure, which DFT may not use (8 atoms): 15 s on 4 vCPUs (AMD EPYC).", "r²SCAN+rVV10 single point, 2 runs (8 atoms): 28 s (72 k-points, spin-polarised) and 28 s (225 k-points) on 4 vCPUs (Intel Xeon).", "r²SCAN+rVV10 relaxation (8 atoms, 72 k-points, 5 steps): 30 s on 4 vCPUs (Intel Xeon).", "r²SCAN+rVV10 single point with band energies, 2 runs (8 atoms, 72 k-points): 20 s (bands at 11 k-points) and 40 s (bands at 59 k-points) on 4 vCPUs (Intel Xeon).", "Together these used 11 vCPU-minutes."]}}